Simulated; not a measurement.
{"formula": "NiPd14Sb", "space_group": "Amm2", "property": "magnetic ground state among collinear orders", "method": {"name": "r²SCAN", "program": "dft", "known_error": "On metals of V to Ni other than oxides and halides in our tests, it told rightly whether a magnet has a net moment or is an antiferromagnet in 82 of 96, made strong magnets' net moments 14% too large on average, and gave moments to 13 of 22 that have no magnetic order. Its competing phases and elements may have used any of our builds. Put on one zero, their energies agreed within 0.13 meV per atom in nine of ten, but about one magnetic run in fifty ended in another state."}, "notes": ["The moments are spins alone, and a site's is that within a sphere whose radius is about 0.4 of its atom's shortest bond.", "A label such as Pd1 counts that element's sites, in the structure's order.", "The values with spin–orbit coupling rest on a further run, with no atom moved and the spins started along c. All the others leave it out.", "Moments that are too large can reverse the polarisation's sign, as they do in iron.", "In our tests r²SCAN made most magnetic metals' net moments too large, a few by over half. A weak moment can be several times too large, and even a large one may not be real."], "caution": "Some of these results are doubtful; see the notes after them.", "values": {"magnetic_order": "ferromagnetic", "kind_of_order_is_decided_in_this_method": true, "net_moment_μB_per_formula_unit": 3.54, "magnetisation_T": 0.17, "site_moments_μB": {"Ni": 1.07, "Pd1": 0.2, "Pd2": 0.29, "Pd3": 0.22, "Pd4": 0.17, "Pd5": 0.1, "Pd6": 0.28, "Pd7": 0.16}, "spin_polarisation_at_fermi_level_percent": -48, "with_spin_orbit": {"sizes_of_spin_moments_μB": {"Ni": 1.07, "Pd": {"from": 0.1, "to": 0.25}}, "net_spin_moment_μB_per_formula_unit": 3.33}, "without_it_on_the_same_k_points": {"sizes_of_spin_moments_μB": {"Ni": 1.08, "Pd": {"from": 0.11, "to": 0.28}}, "net_spin_moment_μB_per_formula_unit": 3.54}, "list_of_orders": [{"order": "parallel spins", "energy_meV_per_magnetic_atom": 0}, {"order": "spins opposed in none of the Ni–Ni pairs at 5.51 Å and half at 9.04 Å", "energy_meV_per_magnetic_atom": 13.4}, {"order": "spins opposed in none of the Ni–Ni pairs at 5.51 Å and all at 9.04 Å", "energy_meV_per_magnetic_atom": 28}, {"order": "spins opposed in all of the Ni–Ni pairs at 5.51 Å and all at 9.04 Å", "energy_meV_per_magnetic_atom": 34}]}, "structure": {"cell": {"a": 9.04, "b": 5.617, "c": 9.483}, "sites": [["Ni", "2a", 0, 0, 0], ["Pd", "2b", 0.5, 0, 0.1357], ["Pd", "2b", 0.5, 0, 0.6372], ["Pd", "4c", 0.2506, 0, 0.8129], ["Pd", "4c", 0.2538, 0, 0.3108], ["Pd", "4d", 0, 0.2507, 0.247], ["Pd", "4e", 0.5, 0.2497, 0.8877], ["Pd", "8f", 0.2415, 0.2477, 0.0604], ["Sb", "2a", 0, 0, 0.4902]], "relaxed_in": "r²SCAN", "starting_structure": "a calculated one from the Alexandria database"}, "ground_state": {"method": "r²SCAN", "program": "dft", "energy_above_hull_meV_per_atom": 41}, "notes_on_the_results": {"notes": ["By their coarse meshes of k-points, the list's energies can be several meV off.", "The polarisation is averaged over about 0.1 eV, and is negative since it favours the minority spin.", "This is the lowest state found from eight collinear starts. The list's distances and energies, per Ni, are from rougher runs with fewer k-points, on the structure relaxed from parallel spins. With the two compared states relaxed and with the full k-points, the best other state of short period (spins opposed in none of the pairs at 5.51 Å and all at 9.04 Å) lies 30 meV per Ni higher. An order that turns over less often, as with two layers up and two down, or unevenly, as with one spin in four, lies closer to parallel spins, at +19.0 meV per Ni with the full k-points, but isn't counted as the best other state. The list leaves out further states, from +36 up."]}}